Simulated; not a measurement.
{"formula": "Pb2ZrTiO6", "space_group": "R3m", "property": "a dopant's or impurity's charge states, levels and formation energy", "of": {"defect": "C on Pb's site", "site": ["Pb", "3a", 0, 0, 0]}, "series": ["Guests on Pb's site in Pb2ZrTiO6 (R3m)", "C on Pb's site in different crystals"], "results": {"r²SCAN": {"method": {"name": "r²SCAN supercell at one k-point, searched from several starting structures in PBEsol, corrected for its size, and set against HSE06's band edges, with the energies of the states that are stable or nearly so from a larger supercell of 130 atoms", "program": "VASP 6.6.1 for the supercells and the alignment of the band edges, and our DFT code for the host's permittivities, gap in HSE06 and competing phases, with our own scripts for the search, the relaxations and the size correction", "known_error": "As it's run here, against 16 measured levels of s and p elements on a site (12 in Si or Ge), this method was 0.09 eV off on average, or 7% of the gap (34% at worst), where guessing mid-gap is 31% off. That passed our mark. It gave no value for 2 more. The tests of the method as it's run here weren't blind: the calculation, and our rules for which values count, were refined after results on those cases had been seen, though nothing was fitted to them. Formation energies were checked only for 8 interstitial 3d metals in Si, and were 0.43 eV (16%) from measured ones on average, and mostly too low.", "formation_energies": "They are VASP's, all lowered by 0.25 eV, which is our DFT code's difference from it on single points at a charge of +2, each with its own elements. That is because VASP's PAW files here are lighter."}, "values": {"host_band_gap_in_HSE06_eV": 3.88, "stable_charges": null, "transition_levels": [{"charges": "+2/0", "above_valence_band_eV": 2.78, "below_conduction_band_eV": 1.1}, {"charges": "0/-2", "above_valence_band_eV": null, "below_conduction_band_eV": null}, {"charges": "-2/-3", "above_valence_band_eV": null, "below_conduction_band_eV": null}, {"charges": "-3/-4", "above_valence_band_eV": 2.96, "below_conduction_band_eV": 0.92}], "formation_energy_with_fermi_level_at_valence_band_top_eV": {"+2": -1.8, "0": 3.76, "-1": 7.52, "-2": null, "-3": 12.57, "-4": 15.53}, "formation_energy_with_fermi_level_in_mid_gap_eV": 2.08, "growth_for_these_energies": {"favours_the_defect": "most", "chemical_potentials_from_elements_at_0_K_eV": {"C": -0.09, "Pb": 0.0}, "in_equilibrium_with": ["the phases into which the crystal would decompose, in its place", "elemental Pb", "solid PbO from the Materials Project", "solid Pb₂O(CO₃) from the Materials Project"]}, "unpaired_electrons": {"+2": 0, "0": 0, "-2": 0, "-3": 1, "-4": 0}}, "bader_charges": {"method": "Bader's partition of r²SCAN's density in our DFT code, on VASP's structures and spins, in units of e. They are usually much smaller than formal charges.", "by_the_cell's_charge": {"+2": {"guest": 2.32, "atom_that_it_replaces": 1.39, "nearest_neighbours": [{"element": "O", "count": 3, "mean_charge": -1.29, "in_the_perfect_crystal": -1.3}]}, "0": {"guest": 1.14, "atom_that_it_replaces": 1.39, "nearest_neighbours": [{"element": "O", "count": 2, "mean_charge": -1.31, "in_the_perfect_crystal": -1.3}]}, "−3": {"guest": -0.29, "atom_that_it_replaces": 1.39, "nearest_neighbours": [{"element": "O", "count": 1, "mean_charge": -1.23, "in_the_perfect_crystal": -1.29}]}, "−4": {"guest": -0.66, "atom_that_it_replaces": 1.39, "nearest_neighbours": [{"element": "O", "count": 1, "mean_charge": -1.19, "in_the_perfect_crystal": -1.29}]}}}, "second_code": {"method": "Our DFT code repeated the stable states in r²SCAN as single points on VASP's structures and spins, with its own PAW files and its own energies of the elements. It then searched each for a lower electronic state, with the spin free and the atoms held. The structures, the band edges, any change in a larger supercell and any hydrogen-like estimate are taken from the first calculation, so those aren't checked.", "levels_above_valence_band": {"(−3/−4)": {"VASP_eV": 2.96, "dft_eV": 2.96, "difference_as_percent_of_the_gap": -0.1}}, "formation_energy_from_the_elements_in_mid_gap": {"dft_eV": 1.99, "difference_as_percent": -11.1}, "search_by_charge": {"+2": "It found no state more than 0.05 eV lower.", "0": "It found no state more than 0.05 eV lower.", "−3": "It found no state more than 0.05 eV lower.", "−4": "It found no state more than 0.05 eV lower."}}, "g0w0": {"method": "Our DFT code ran G₀W₀ from r²SCAN, without spin–orbit coupling, on the host's own cell, with a k-mesh of 4×4×4, and on the defect's closed shells, with the supercell's 60 sites and one k-point. A closed shell's quasiparticle gives the level with the atoms held, and our own code corrects that for the cell's size, taking its charge as a point. VASP's energy of the relaxation that follows is added where an electron leaves, and subtracted where one arrives. A level that takes several electrons at once is the mean of its steps. These levels weren't converged in the cell's size or checked against measurements, and a d or f level can depend strongly on the functional from which G₀W₀ starts.", "host's_gap_eV": 4.11, "levels": {"(−3/−4)": {"r²SCAN's_level_as_percent_of_HSE06's_gap": 76, "G₀W₀'s_level_above_its_valence_band_eV": 3.04, "as_percent_of_its_gap": 74, "steps": [{"from_charge": -4, "to_charge": -3, "G₀W₀'s_level_with_the_atoms_held_eV": 2.21, "r²SCAN's_relaxation_energy_eV": 0.84, "change_in_a_larger_supercell_eV": -0.01}]}}}}, "HSE06": {"method": {"name": "HSE06 supercell at one k-point, with the atoms relaxed from where r²SCAN left them after a search in PBEsol, and corrected for its size, with r²SCAN's changes of energy in a larger supercell of 130 atoms", "program": "Our DFT code, after the semilocal runs in VASP 6.6.1, with our own scripts for the search, the relaxations and the size correction", "known_error": "As it's run here, against 18 measured levels of s and p elements on a site (13 in Si or Ge), this method was 0.08 eV off on average, or 9% of the gap (36% at worst), and mostly too high, where guessing mid-gap is 32% off. That passed our mark. The tests of the method as it's run here weren't blind: the calculation, and our rules for which values count, were refined after results on those cases had been seen, though nothing was fitted to them."}, "values": {"host_band_gap_eV": 3.92, "stable_charges": null, "transition_levels": [{"charges": "+2/0", "above_valence_band_eV": null, "below_conduction_band_eV": null}, {"charges": "0/-4", "above_valence_band_eV": null, "below_conduction_band_eV": null}]}}, "DD-RSH-CAM": {"method": {"name": "DD-RSH-CAM supercell at one k-point, with the atoms relaxed from where r²SCAN left them after a search in PBEsol, and corrected for its size, with r²SCAN's changes of energy in a larger supercell of 130 atoms", "program": "Our DFT code, after the semilocal runs in VASP 6.6.1, with our own scripts for the search, the relaxations and the size correction", "known_error": "As it's run here, against 16 measured levels of s and p elements on a site (13 in Si or Ge), this method was 0.10 eV off on average, or 10% of the gap (42% at worst), and mostly too high, where guessing mid-gap is 31% off. That passed our mark. It gave no value for 2 more. The tests of the method as it's run here weren't blind: the calculation, and our rules for which values count, were refined after results on those cases had been seen, though nothing was fitted to them."}, "values": {"host_band_gap_eV": 4.42, "stable_charges": null, "transition_levels": [{"charges": "+2/-1", "above_valence_band_eV": 3.29, "below_conduction_band_eV": 1.13}, {"charges": "-1/-4", "above_valence_band_eV": null, "below_conduction_band_eV": null}]}}}, "formation_energy_from_the_elements_in_mid_gap": {"about": "The guest comes from its element at 0 K, and any atom that it replaces returns to its own, so no compound limits their chemical potentials. The Fermi level is in the middle of HSE06's gap, and each method has its own lowest charge there. The elements have r²SCAN's structures and magnetic orders in each method, but for weak moments and moves worth under 0.05 eV, and any change that r²SCAN found in a larger supercell is added in each. Unless it's noted otherwise, the r²SCAN and rev-vdW-DF2 values are VASP's, shifted by our DFT code's difference from it on single points in r²SCAN. The HSE06 value comes from the same code and supercells as its levels, with no dispersion forces. The rev-vdW-DF2 value comes from single points in VASP on r²SCAN's structures and spins, at each charge within 0.5 eV of the lowest in r²SCAN. HSE06's and rev-vdW-DF2's formation energies haven't been checked against measurements. The shift of VASP's values is 0.25 eV downwards.", "r²SCAN": {"program": "VASP, shifted towards our DFT code", "charge": 2, "energy_eV": 1.99}, "HSE06": {"program": "our DFT code", "charge": 2, "energy_eV": 1.25, "by_charge_with_fermi_level_at_valence_band_top_eV": {"+2": -2.67}}, "rev-vdW-DF2": {"program": "VASP, shifted towards our DFT code", "charge": 2, "energy_eV": 2.04}, "agreement": {"on_the_sign": "they agree", "spread_eV": 0.79, "spread_as_percent_of_the_mean_size": 45}}, "explaining_quantities": {"about": "These are for the first supercell, and the charges that came out stable, except those whose energy is only an estimate. Each functional relaxes from the last one's structure, and stops once it's predicted to gain under 8 meV more (16 in r²SCAN, after its first step), so distances may be a few hundredths of an Å off its own minimum, or still the last one's. One k-point can split bonds that should be equal, by as much as 6% for a soft centre in a narrow gap, and so a splitting of that size doesn't show a real distortion. A guest's move off its site may be false too. Orbitals are Kohn–Sham ones at the supercell's one k-point, which misses the band edges, and count from that functional's own valence-band top with no correction for the cell's charge, so they aren't transition levels. The nearest atoms needn't all be bonded.", "host_band_edges_on_r²SCAN's_structure_with_the_mean_potentials_aligned": {"r²SCAN": {"valence_band_top_eV": 0.0, "conduction_band_bottom_eV": 2.99}, "HSE06": {"valence_band_top_eV": -0.43, "conduction_band_bottom_eV": 3.45}}, "host_static_permittivity_in_r²SCAN_principal_values": [30.0, 177.4, 177.4], "r²SCAN": {"moments_and_shares": "within VASP's atomic spheres", "nearest_atoms_of_the_replaced_atom_Å": {"O": [2.47, 2.47, 2.47, 2.91, 2.91, 2.91, 2.92, 2.92, 2.93]}, "by_charge": {"+2": {"is_settled": false, "nearest_atoms_Å": {"O": [1.28, 1.29, 1.32, 3.06, 3.1, 3.2], "Zr": [2.74], "Ti": [2.79], "Pb": [2.89]}, "guest_off_its_site_Å": 1.57, "largest_move_of_a_host_atom_Å": 0.99, "the_cell's_moment_μB": 0, "highest_filled_orbital": {"eV": -0.22, "percent_on_the_guest": 0}, "lowest_empty_orbital": {"eV": 2.99, "percent_on_the_guest": 0}}, "0": {"is_settled": false, "nearest_atoms_Å": {"O": [1.31, 1.32, 2.68, 2.68], "Zr": [2.64, 2.85], "Pb": [2.83], "Ti": [3.06, 3.1]}, "guest_off_its_site_Å": 1.63, "largest_move_of_a_host_atom_Å": 0.65, "the_cell's_moment_μB": 0, "highest_filled_orbital": {"eV": 0.22, "percent_on_the_guest": 27}, "lowest_empty_orbital": {"eV": 3.0, "percent_on_the_guest": 2}}, "-3": {"is_settled": false, "nearest_atoms_Å": {"O": [1.38, 2.72, 2.89, 2.89, 2.93, 3.04], "Ti": [2.06], "Zr": [2.28], "Pb": [2.44]}, "guest_off_its_site_Å": 2.36, "largest_move_of_a_host_atom_Å": 0.78, "the_cell's_moment_μB": 1, "moment_on_the_guest_μB": 0.3, "highest_filled_orbital": {"eV": 1.61, "percent_on_the_guest": 34}, "lowest_empty_orbital": {"eV": 2.89}}, "-4": {"is_settled": false, "nearest_atoms_Å": {"O": [1.48, 2.68, 2.89, 2.96, 2.98, 3.13], "Ti": [1.97], "Zr": [2.21], "Pb": [2.35]}, "guest_off_its_site_Å": 2.27, "largest_move_of_a_host_atom_Å": 0.88, "the_cell's_moment_μB": 0, "highest_filled_orbital": {"eV": 1.93, "percent_on_the_guest": 27}, "lowest_empty_orbital": {"eV": 3.1, "percent_on_the_guest": 0}}}}, "HSE06": {"moments_and_shares": "Hirshfeld's and Voronoi's, in our DFT code", "nearest_atoms_of_the_replaced_atom_Å": {"O": [2.42, 2.43, 2.43, 2.92, 2.92, 2.92, 2.93, 2.93, 2.93]}, "by_charge": {"+2": {"is_settled": false, "nearest_atoms_Å": {"O": [1.27, 1.27, 1.29, 3.05, 3.09, 3.21], "Zr": [2.74], "Ti": [2.83], "Pb": [2.88]}, "guest_off_its_site_Å": 1.58, "largest_move_of_a_host_atom_Å": 0.98, "the_cell's_moment_μB": 0, "highest_filled_orbital": {"eV": -0.25, "percent_on_the_guest": 0}, "lowest_empty_orbital": {"eV": 3.98, "percent_on_the_guest": 0}}, "0": {"is_settled": false, "nearest_atoms_Å": {"O": [1.29, 1.31, 2.69, 2.69], "Zr": [2.62, 2.83], "Pb": [2.85], "Ti": [3.06, 3.15]}, "guest_off_its_site_Å": 1.63, "largest_move_of_a_host_atom_Å": 0.62, "the_cell's_moment_μB": 0, "highest_filled_orbital": {"eV": 0.15, "percent_on_the_guest": 34}, "lowest_empty_orbital": {"eV": 3.98, "percent_on_the_guest": 5}}, "-4": {"is_settled": false, "nearest_atoms_Å": {"O": [1.45, 2.67, 2.88, 2.96, 2.96, 3.11], "Ti": [1.94], "Zr": [2.2], "Pb": [2.32]}, "guest_off_its_site_Å": 2.34, "largest_move_of_a_host_atom_Å": 0.88, "the_cell's_moment_μB": 0, "highest_filled_orbital": {"eV": 1.99, "percent_on_the_guest": 38}, "lowest_empty_orbital": {"eV": 4.07, "percent_on_the_guest": 0}}}}, "DD-RSH-CAM": {"moments_and_shares": "Hirshfeld's and Voronoi's, in our DFT code", "nearest_atoms_of_the_replaced_atom_Å": {"O": [2.4, 2.41, 2.41, 2.92, 2.93, 2.93, 2.94, 2.94, 2.94]}, "by_charge": {"+2": {"is_settled": false, "nearest_atoms_Å": {"O": [1.26, 1.27, 1.29, 3.05, 3.07, 3.22], "Zr": [2.75], "Pb": [2.85], "Ti": [2.85]}, "guest_off_its_site_Å": 1.59, "largest_move_of_a_host_atom_Å": 0.99, "the_cell's_moment_μB": 0, "highest_filled_orbital": {"eV": -0.26, "percent_on_the_guest": 0}, "lowest_empty_orbital": {"eV": 4.64, "percent_on_the_guest": 0}}, "-1": {"is_settled": false, "nearest_atoms_Å": {"O": [1.28, 1.3, 2.69, 2.74], "Zr": [2.66, 2.82], "Pb": [2.87], "Ti": [2.99, 3.13]}, "guest_off_its_site_Å": 1.63, "largest_move_of_a_host_atom_Å": 0.65, "the_cell's_moment_μB": 1, "moment_on_the_guest_μB": 0.01, "highest_filled_orbital": {"eV": 1.44, "percent_on_the_guest": 1}, "lowest_empty_orbital": {"eV": 4.65, "percent_on_the_guest": 9}}, "-4": {"is_settled": false, "nearest_atoms_Å": {"O": [1.44, 2.65, 2.87, 2.94, 2.95, 3.12], "Ti": [1.92], "Zr": [2.2], "Pb": [2.31]}, "guest_off_its_site_Å": 2.39, "largest_move_of_a_host_atom_Å": 0.89, "the_cell's_moment_μB": 0, "highest_filled_orbital": {"eV": 2.11, "percent_on_the_guest": 39}, "lowest_empty_orbital": {"eV": 4.75, "percent_on_the_guest": 0}}}}}, "structure": {"host": {"relaxed_in": "r²SCAN", "relaxed_by": "our DFT code", "cell": {"a": 5.734, "c": 14.243}, "sites": [["Pb", "3a", 0, 0, 0], ["Pb", "3a", 0, 0, 0.4975], ["Zr", "3a", 0, 0, 0.7297], ["Ti", "3a", 0, 0, 0.2297], ["O", "9b", 0.1667, 0.8333, 0.2936], ["O", "9b", 0.1768, 0.8232, 0.7988]], "starting_structure": "a calculated one from the Materials Project"}, "defect_in_r²SCAN": {"supercell_vectors_Å": [[5.734, -6.621, -4.748], [-2.867, 8.276, -4.748], [5.734, 6.621, 4.748]], "the_16_nearest_atoms_from_the_guest_by_charge_Å": {"+2, not settled": [["O", 0.83, 0.03, -0.97], ["O", -0.77, -0.97, 0.34], ["O", 0.01, 1.03, 0.83], ["Zr", 1.78, 2.08, -0.12], ["Ti", -1.32, 0.32, 2.44], ["Pb", 1.88, -1.66, 1.44], ["O", -2.68, 0.88, 1.18], ["O", 0.28, -2.6, -1.67], ["O", 0.31, 2.81, -1.5], ["O", 0.21, -0.63, 3.15], ["Zr", -1.18, -3.08, -0.19], ["O", 3.09, 1.02, 0.99], ["Ti", 1.63, -1.6, -2.59], ["O", -2.69, -2.26, -1.48], ["O", 0.24, -0.78, -3.76], ["O", 0.29, -3.84, 1.0]], "0, not settled": [["O", 0.71, 0.68, -0.87], ["O", 0.77, -0.56, 0.92], ["Zr", -2.63, 0.08, 0.17], ["O", -1.9, 1.23, -1.42], ["O", -1.83, -0.89, 1.74], ["Pb", -0.17, 2.22, 1.75], ["Zr", 2.83, 0.18, 0.21], ["Ti", -0.39, 1.92, -2.35], ["Ti", -0.33, -1.54, 2.67], ["O", 2.65, -1.46, -1.12], ["O", 2.43, 1.87, 1.28], ["O", -0.06, -3.12, 1.48], ["O", -0.14, 0.29, -3.47], ["O", -3.15, -1.47, -1.15], ["O", -0.06, 0.16, 3.67], ["O", -0.24, 3.52, -1.22]], "-3, not settled": [["O", -0.01, 1.11, 0.83], ["Ti", 1.24, 1.45, -0.77], ["Zr", -1.56, -0.25, 1.64], ["Pb", -1.7, -0.04, -1.75], ["O", 1.51, -0.04, -2.26], ["O", -1.96, -2.07, 0.48], ["O", -0.25, 2.18, -1.89], ["O", 2.82, 0.76, 0.17], ["O", -2.96, 0.65, 0.19], ["O", -0.35, -1.13, 2.95], ["O", -0.37, -2.63, -1.92], ["O", 1.45, 3.23, 0.2], ["O", -1.89, 1.52, 2.75], ["Pb", 1.42, 1.53, 3.1], ["Pb", -1.78, 3.21, 0.71], ["Zr", 1.14, -1.88, -3.06]], "-4, not settled": [["O", -0.14, 1.24, 0.8], ["Ti", 1.14, 1.4, -0.8], ["Zr", -1.57, -0.23, 1.55], ["Pb", -1.55, -0.05, -1.77], ["O", 1.34, 0.0, -2.32], ["O", -2.0, -2.04, 0.41], ["O", 2.84, 0.84, 0.11], ["O", -0.36, 2.24, -1.94], ["O", -3.06, 0.68, 0.13], ["O", -0.42, -1.09, 2.93], ["O", -0.44, -2.54, -1.98], ["O", 1.39, 3.26, 0.13], ["Pb", 1.29, 1.6, 3.01], ["O", -1.96, 1.53, 2.71], ["Pb", -1.75, 3.2, 0.67], ["Zr", 1.14, -1.86, -3.1]]}}}, "notes": {"on all the methods": ["Charges from +2 to −4 were calculated, in a supercell of 60 atoms whose images lie 10.0 Å apart. There, at one mean-value k-point, away from Γ, VASP relaxed 143 defect structures with PBEsol, and then, with r²SCAN, the best at each charge that the defect held. A relaxation stops, often at its first step in the second functional, once it is predicted to gain under 4 meV more in the first or 8 meV in the second (16 after its first step), and that gain is counted. One that runs out of steps may have up to 50 meV left. The size correction (after Kumagai and Oba) uses a static permittivity of 30 to 177 by axis. Of the structures in PBEsol, 60 began from random distortions on the reported site, at charges of +2, 0, −2, −3 and −4, and five of these came to no usable end. Where PBEsol left other forms near the best there, the lowest few were relaxed in r²SCAN too. Last, eleven in PBEsol began from the best structure of a nearby charge. That stage, with its finds carried to nearby charges, lowered the first supercell's own state by 0.36 eV at 0, 0.26 eV at −1, 0.10 eV at −3 and 0.18 eV at −4. Since the first supercell's size can decide between close structures, one more of them, at a charge of +2, was relaxed in r²SCAN in a larger one too. No clearly lower state came of that. Each of two sites of Pb had its own search through the charges. The numbers here are for the site Pb1, on which the defect costs least in r²SCAN, to within 0.1 eV, in mid-gap.", "The levels on the other site are only for information, and are from r²SCAN's energies in the first supercell, counted from HSE06's valence-band top. On Pb2 it costs 1.54 eV more in mid-gap, and has (+2/0) at 2.05 eV; (0/−3) at 2.90 eV; (−3/−4) at 2.99 eV.", "An electron that might trap itself beside it wasn't sought.", "Only the nearest neighbours are listed, so longer bonds may be left out.", "An element's sites are numbered in the order in which the structure lists them.", "Every value leaves out spin–orbit coupling, which in r²SCAN narrows the host's gap by 0.03 eV (1%).", "The host was relaxed with its symmetry kept. On a coarser k-mesh that both codes took, VASP's gap with the supercell's PAW files differs from our DFT code's in HSE06 by −0.056 eV (−1.4%), and in DD-RSH-CAM by +0.013 eV (+0.3%). The conduction-band bottom is set by our DFT code's gap, so depths below it from VASP's cells would change by as much against VASP's own.", "DD-RSH-CAM's share of exact exchange comes from the electronic permittivity in r²SCAN, and wasn't made self-consistent. Fitted to the screening in the random-phase approximation on r²SCAN's bands, its inverse range is 1.40 Å⁻¹.", "The search can still miss a lower structure. In 91 settled defects of a random sample, twelve further random starting structures at each charge that they held lowered the least energy at some Fermi level by over 0.1 eV in 11, in r²SCAN's first supercell. The median of those falls was 0.4 eV (17% of the gap), and the largest 1.9 eV. Counting unstable charges too, 27 of 424 states fell by over 0.1 eV. This record's values include no such further random structures.", "At a charge of 0, −1, −3 and −4, the stage with random starts replaced the search's earlier state, for a gain of under 0.5 eV. That earlier state didn't go on to any larger supercell or hybrid, where it could be the lower. ", "To scale any error here, 0.1 eV is 2.6% of this crystal's gap in HSE06. The tests and other runs of ours that the methods' notes cite mostly used earlier builds of the programs."], "on r²SCAN": ["Aligned by the mean electrostatic potential, HSE06's valence-band top lies 0.43 eV below r²SCAN's, and its conduction-band bottom 0.46 eV above r²SCAN's, whose gap is 2.99 eV with the supercell's settings. Unless it is said below, a deep level stays put while those edges move, so its depth changes by that edge's shift.", "With r²SCAN, VASP also relaxed the states that are stable or nearly so in a larger supercell, of 130 atoms whose images lie 12.8 Å apart, and corrected them likewise. That changed their energies by −0.05 eV at +2, +0.31 eV at +1, +0.02 eV at 0, −0.03 eV at −1, −0.03 eV at −2, 0.00 eV at −3 and −0.02 eV at −4. The results include those changes, while the structures and the relaxation that follows a capture are the first cell's. Any other charge takes the change of the nearest one that was repeated. Counting from the valence-band top, the first cell alone gave (+2/0) at 2.74 eV; (0/−3) at 2.95 eV; (−3/−4) at 2.98 eV. Not all of that is settled.", "The level (+2/0) is where those two charges cross, but the charge +1 may be stable between them, since its electron might trap itself in so polar a crystal, and no distortion that would trap it was calculated. The charge of 0 may not be stable at all, since the state at a charge of +1 may lie lower.", "At a charge of 0, it has 3 O at 1.31 to 2.68 Å, where Pb had 9 O at 2.44 to 2.92 Å (of which 6 O are now 2.68 to 4.49 Å away), and lies 1.6 Å off the site. At a charge of +2, it has 4 O at 1.28 to 3.10 Å, where Pb had 9 O at 2.44 to 2.92 Å (of which 5 O are now 3.06 to 4.50 Å away), and lies 1.6 Å off the site, and 2 O atoms have moved 0.8 to 1.0 Å towards the defect's site. At a charge of −3, with one unpaired electron and 69% of the atoms' spin on one C and one O, it has 3 O at 1.38 to 2.93 Å, where Pb had 9 O at 2.44 to 2.92 Å (of which 6 O are now 3.18 to 5.14 Å away), and lies 2.4 Å off the site, and one O atom has moved 0.8 Å off its site. At a charge of −4, it has 3 O at 1.48 to 2.96 Å, where Pb had 9 O at 2.44 to 2.92 Å (of which 6 O are now 3.15 to 5.08 Å away), and lies 2.3 Å off the site, and one O atom has moved 0.9 Å off its site.", "At a charge of −2 it or the atoms near it can rearrange, but the best such structure that was found misses being stable by 0.37 eV where it comes nearest: it has 2 O at 1.29 to 2.93 Å, where Pb had 9 O at 2.44 to 2.92 Å (of which 7 O are now 2.74 to 4.84 Å away), and lies 2.1 Å off the site, and 2 O atoms have moved 0.6 to 0.7 Å away from the defect's site.", "These energies put the crystal 31 meV per atom above its competing phases of other formulas, so it is taken as level with them, which narrows the chemical potentials' range or fixes them.", "The following capture's numbers are only for information, and aren't settled, since the energy of one of its two charges isn't. At a charge of −3 the defect can capture a hole from the valence-band top, which frees 2.56 eV. The atoms then rearrange, by 18.1 amu^½ Å in mass-weighted distance, and give 0.91 eV to phonons, so the emission peaks at 1.65 eV. Of that relaxation, 0.26 eV is the correction for the cell's size, mostly for the ions' polarisation beyond it. The motion and its forces are only those within the cell. An atom moves by 1.5 Å or more, even to the nearest copy of the final structure. By the forces that set off that motion, the phonons' mean energy is 74 meV, and so the Huang–Rhys factor is 12. That makes the band 0.61 eV wide at half its height in the cold, and 0.65 eV at 300 K. The two states' parabolas cross 0.75 eV up, which is the classical barrier to capture without light. Any error in HSE06's gap passes into these energies. The two charges' structures weren't found in matching places and orientations, and copies that are alike in the crystal can differ in energy in this supercell at its one k-point. So the final state was relaxed again from its copy nearest the initial structure, and ended 0.07 eV higher. The relaxation above is to the state as first found, and is unsure by at least that difference, which is 7% of it. This capture is at the level (−2/−3), 2.56 eV above the valence-band top and 1.31 eV below the conduction-band bottom. That isn't among the levels above, since the state at a charge of −2 misses being stable by 0.37 eV where it comes nearest. In that state, it has 2 O at 1.29 to 2.93 Å, where Pb had 9 O at 2.44 to 2.92 Å (of which 7 O are now 2.74 to 4.84 Å away), and lies 2.1 Å off the site, and 2 O atoms have moved 0.6 to 0.7 Å away from the defect's site.", "These further numbers aren't settled. By r²SCAN's own states, at +2, +1, 0, −1, −2, −3 and −4, (+2/+1) lies 0.12 eV inside the conduction band.", "The closed shell at a charge of −2 came out unstable beside a stable open one, from whose structure it may not have been started. So a lower form or spin of it may have been missed, and its energy and levels aren't settled.", "These numbers aren't settled, and are only for information. The charges that came out stable are +2, 0, −3 and −4. With the Fermi level at the valence-band top, the formation energy came out at 10.01 eV at a charge of −2. Counted from the valence-band top, the runs put the level (0/−3) at 2.94 eV.", "O₂ is taken as no richer than at 1000 K and 1 bar, and all else is at 0 K. With the Fermi level less than 0.90 eV above the valence-band top its energy is below zero, so it would form until it had pushed the Fermi level back.", "The size correction reaches 1.6 eV in the first supercell, so the energy at a charge of −4 is less sure. In such a compound of Pb and Ti, HSE06's gap may be too wide as well as too narrow, and the levels' depths err with it. The edges' error also passes into the formation energies of charged states, and of those with a shallow or localised carrier.", "The chemical potentials rest on energies at 0 K in r²SCAN, by our DFT code, of the elements, the host and any competing phases, each relaxed within its symmetry and searched for lower magnetic states in small cells. Those phases were picked from lists of known and predicted crystals by earlier calculations and learned potentials' estimates, so one may have been missed. Unmeasured cells that seem to be only the host with a little of the guest weren't counted.", "At a charge of −3 and −4 it has moved so far that it is really an interstitial beside a vacancy."], "on HSE06": ["Our DFT code then relaxed the perfect cell and eight of the defect's structures in HSE06, on the same lattice. The perfect cell's atoms moved by up to 0.04 Å, which gained 0.07 eV, and the defect's structures were given the same moves beforehand. The valence-band top and the gap of 3.92 eV are HSE06's by our DFT code for the crystal's own cell, whose atoms were relaxed likewise, but on a k-mesh and with its symmetry kept. That widened the gap by 0.04 eV.", "The study in r²SCAN has these doubts. The closed shell at a charge of −2 came out unstable beside a stable open one, from whose structure it may not have been started. So a lower form or spin of it may have been missed, and its energy and levels aren't settled. The hybrid started only from its structures, so a level beside a charge of −2 isn't settled here either.", "At each structure's end our DFT code searched for a lower electronic state, with the net spin free. The atoms were held in that search, so it can miss a state that is lower only once they have moved. For the states that count it found none more than 0.03 eV lower.", "With r²SCAN, VASP also relaxed the states that are stable or nearly so in a larger supercell, of 130 atoms whose images lie 12.8 Å apart, and corrected them likewise. That changed their energies by −0.05 eV at +2, +0.31 eV at +1, +0.02 eV at 0, −0.03 eV at −1, −0.03 eV at −2, 0.00 eV at −3 and −0.02 eV at −4. HSE06 wasn't run in that cell, and its energies at those charges are given the same changes. Any other charge takes the change of the nearest one that was repeated.", "As the Fermi level rises through the gap, the defect's charge seems to go from +2 to 0, then −4. (+2/0) isn't settled: at a charge of +1, its electron might trap itself in so polar a crystal, and no distortion that would trap it was calculated. Whatever that state's energy, the charges +2 and 0 cross 3.01 eV above the valence-band top and 0.91 eV below the conduction-band bottom. The charge of 0 may not be stable at all, since the state at a charge of +1 may lie lower. (0/−4) isn't settled, and came out 3.05 eV above the valence-band top and 0.87 eV below the conduction-band bottom. It takes more than one electron at once (negative U), and there the charge −1 lies 0.05 eV higher, −2 lies 0.39 eV higher and −3 lies 0.03 eV higher.", "Counting from the valence-band top, the study from r²SCAN's energies, in HSE06's gap of 3.88 eV on r²SCAN's structure, has (+2/0) unsettled at 2.78 eV; (0/−3) at 2.94 eV; (−3/−4) at 2.96 eV. Not all of that study's levels are settled.", "At a charge of 0, it has 2 O at 1.30 Å, where Pb had 3 O at 2.40 Å (of which 2 O are now 2.69 to 3.47 Å away), and lies 1.6 Å off the site. At a charge of +2, it has 3 O at 1.28 Å, where Pb had 3 O at 2.40 Å (of which 1 O is now 3.05 Å away), and lies 1.6 Å off the site, and 2 O atoms have moved 0.9 to 1.0 Å towards the defect's site. At a charge of −4, it has 1 O at 1.45 Å, where Pb had 3 O at 2.40 Å (of which 3 O are now 3.15 to 4.56 Å away), and lies 2.3 Å off the site, and one O atom has moved 0.9 Å off its site.", "At a charge of −2 it can rearrange, but the best such structure that was found misses being stable by 0.39 eV where it comes nearest: it has 1 O at 1.26 Å, where Pb had 3 O at 2.40 Å (of which 2 O are now 2.73 to 2.77 Å away), and lies 2.1 Å off the site, and 2 O atoms have moved 0.6 to 0.7 Å away from the defect's site.", "The defect's own relaxation in HSE06 gained 0.15 eV at +2, 0.16 eV at +1, 0.12 eV at 0, 0.57 eV at −1, 0.06 eV at −2, 0.07 eV at −3 and 0.08 eV at −4.", "The following capture's numbers are only for information, and aren't settled, since one of its two states isn't counted as stable. At a charge of −4 the defect can capture a hole from the valence-band top, which frees 3.02 eV. The atoms then move, by 6.0 amu^½ Å in mass-weighted distance, and give 0.96 eV to phonons, so the emission peaks at 2.06 eV. Of that relaxation, 0.30 eV is the correction for the cell's size, mostly for the ions' polarisation beyond it. The motion and its forces are only those within the cell. By the forces that set off that motion, the phonons' mean energy is 65 meV, and so the Huang–Rhys factor is 15. That makes the band 0.59 eV wide at half its height in the cold, and 0.64 eV at 300 K. The two states' parabolas cross 1.1 eV up, which is the classical barrier to capture without light. Any error in HSE06's gap passes into these energies. This capture is at the level (−3/−4), 3.02 eV above the valence-band top and 0.90 eV below the conduction-band bottom. That isn't among the levels above, since the state at a charge of −3 misses being stable by 0.03 eV where it comes nearest. In that state, with one unpaired electron and 46% of the atoms' spin on one C, it has 1 O at 1.35 Å, where Pb had 3 O at 2.40 Å (of which 3 O are now 3.16 to 4.64 Å away), and lies 2.4 Å off the site, and one O atom has moved 0.8 Å off its site.", "These further numbers aren't settled. By HSE06's own states, at +2, +1, 0, −1, −2, −3 and −4, (+2/+1) lies 0.16 eV inside the conduction band.", "In such a compound of Pb and Ti, HSE06's gap may be too wide as well as too narrow, and the levels' depths err with it.", "At a charge of −4 it has moved so far that it is really an interstitial beside a vacancy."], "on DD-RSH-CAM": ["Our DFT code then relaxed the perfect cell and eight of the defect's structures in DD-RSH-CAM, on the same lattice. The perfect cell's atoms moved by up to 0.06 Å, which gained 0.17 eV, and the defect's structures were given the same moves beforehand. The valence-band top and the gap of 4.42 eV are DD-RSH-CAM's by our DFT code for the crystal's own cell, whose atoms were relaxed likewise, but on a k-mesh and with its symmetry kept. That widened the gap by 0.05 eV. DD-RSH-CAM's share of exact exchange falls from 100% at short range to 16% at long range, which is the inverse of the crystal's electronic permittivity, and is half way between at 0.3 Å. Where a band edge is made of d levels whose shell isn't full, DD-RSH-CAM's gap can be far too wide: by 1 to 3 eV in the monoxides from MnO to NiO (Liu et al., 2020, J. Phys.: Condens. Matter 32, 015502). In our tests it is 0.7 eV too wide in TiO₂, whose shell is empty, and in LiCoO₂, whose cobalt has no moment, it is 6.5 eV where HSE06 gives 4.2.", "The study in r²SCAN has these doubts. The closed shell at a charge of −2 came out unstable beside a stable open one, from whose structure it may not have been started. So a lower form or spin of it may have been missed, and its energy and levels aren't settled. The hybrid started only from its structures, so a level beside a charge of −2 isn't settled here either.", "At each structure's end our DFT code searched for a lower electronic state, with the net spin free. The atoms were held in that search, so it can miss a state that is lower only once they have moved. For the states that count it found none more than 0.03 eV lower.", "With r²SCAN, VASP also relaxed the states that are stable or nearly so in a larger supercell, of 130 atoms whose images lie 12.8 Å apart, and corrected them likewise. That changed their energies by −0.05 eV at +2, +0.31 eV at +1, +0.02 eV at 0, −0.03 eV at −1, −0.03 eV at −2, 0.00 eV at −3 and −0.02 eV at −4. DD-RSH-CAM wasn't run in that cell, and its energies at those charges are given the same changes. Any other charge takes the change of the nearest one that was repeated.", "As the Fermi level rises through the gap, the defect's charge seems to go from +2 to −1, then −4. (+2/−1) lies 3.29 eV above the valence-band top and 1.13 eV below the conduction-band bottom. It takes more than one electron at once (negative U), and there the charge +1 lies 1.00 eV higher and 0 lies 0.19 eV higher. (−1/−4) isn't settled, and came out 3.49 eV above the valence-band top and 0.93 eV below the conduction-band bottom. It takes more than one electron at once (negative U), and there the charge −2 lies 0.58 eV higher and −3 lies 0.10 eV higher.", "Counting from the valence-band top, the study from r²SCAN's energies, in HSE06's gap of 3.9 eV, has (+2/0) unsettled at 2.78 eV; (0/−3) at 2.94 eV; (−3/−4) at 2.96 eV. That puts (0/−3) 0.94 eV and (−3/−4) 0.92 eV below HSE06's conduction-band bottom. Not all of that study's levels are settled.", "At a charge of −1, with one unpaired electron and 85% of the atoms' spin on one Ti, it has 2 O at 1.29 Å, where Pb had 3 O at 2.38 Å (of which 2 O are now 2.69 to 3.44 Å away), and lies 1.6 Å off the site. At a charge of +2, it has 3 O at 1.27 Å, where Pb had 3 O at 2.38 Å (of which 1 O is now 3.05 Å away), and lies 1.6 Å off the site, and 2 O atoms have moved 0.9 to 1.0 Å towards the defect's site. At a charge of −4, it has 1 O at 1.44 Å, where Pb had 3 O at 2.38 Å (of which 3 O are now 3.16 to 4.63 Å away), and lies 2.4 Å off the site, and one O atom has moved 0.9 Å off its site.", "At a charge of −2 it can rearrange, but the best such structure that was found misses being stable by 0.58 eV where it comes nearest: it has 1 O at 1.25 Å, where Pb had 3 O at 2.38 Å (of which 2 O are now 2.71 to 2.77 Å away), and lies 2.1 Å off the site, and one O atom has moved 0.7 Å away from the defect's site.", "The defect's own relaxation in DD-RSH-CAM gained 0.41 eV at +2, 0.48 eV at +1, 0.31 eV at 0, 0.96 eV at −1, 0.12 eV at −2, 0.16 eV at −3 and 0.18 eV at −4.", "The following capture's numbers are only for information, and aren't settled, since one of its two states isn't counted as stable. At a charge of −1 the defect can capture a hole from the valence-band top, which frees 3.10 eV. The atoms then move, by 3.2 amu^½ Å in mass-weighted distance, and give 1.01 eV to phonons, so the emission peaks at 2.09 eV. Of that relaxation, 0.23 eV is the correction for the cell's size, mostly for the ions' polarisation beyond it. The motion and its forces are only those within the cell. By the forces that set off that motion, the phonons' mean energy is 78 meV, and so the Huang–Rhys factor is 13. That makes the band 0.66 eV wide at half its height in the cold, and 0.69 eV at 300 K. The two states' parabolas cross 1.1 eV up, which is the classical barrier to capture without light. Any error in DD-RSH-CAM's gap passes into these energies. This capture is at the level (0/−1), 3.10 eV above the valence-band top and 1.32 eV below the conduction-band bottom. That isn't among the levels above, since the state at a charge of 0 misses being stable by 0.19 eV where it comes nearest. In that state, it has 2 O at 1.29 Å, where Pb had 3 O at 2.38 Å (of which 2 O are now 2.70 to 3.48 Å away), and lies 1.6 Å off the site.", "At a charge of −4 it has moved so far that it is really an interstitial beside a vacancy."]}, "run_times": ["HSE06 single point, with a search for lower states, in our DFT code, 2 runs (60 atoms): 274 to 398 s each on 8 vCPUs (AMD EPYC, Intel Xeon).", "HSE06 relaxation, with a search for lower states, in our DFT code, 10 runs (60 atoms): 254 to 4,110 s each on 8 vCPUs (AMD EPYC, Intel Xeon).", "HSE06 band edges of the host in our DFT code (10 atoms): 26 s on 16 vCPUs (AMD EPYC).", "HSE06 relaxation of the host's own cell in our DFT code (10 atoms): 149 s on 8 vCPUs (Intel Xeon).", "HSE06 band edges of the host in our DFT code (10 atoms): 80 s on 8 vCPUs (Intel Xeon).", "DD-RSH-CAM single point, with a search for lower states, in our DFT code, 2 runs (60 atoms): 153 to 421 s each on 8 vCPUs (AMD EPYC).", "DD-RSH-CAM relaxation, with a search for lower states, in our DFT code, 10 runs (60 atoms): 705 to 7,374 s each on 8 vCPUs (AMD EPYC, Intel Xeon).", "DD-RSH-CAM band edges of the host in our DFT code (10 atoms): 46 s on 16 vCPUs (AMD EPYC).", "DD-RSH-CAM relaxation of the host's own cell in our DFT code (10 atoms): 126 s on 8 vCPUs (AMD EPYC).", "DD-RSH-CAM band edges of the host in our DFT code (10 atoms): 94 s on 8 vCPUs (AMD EPYC).", "HSE06 single point of a reference in our DFT code, 2 runs (1 to 4 atoms): 18 to 24 s each on 8 vCPUs (AMD EPYC).", "r²SCAN single point, with a search for lower states, in our DFT code, 5 runs (60 atoms): 69 to 207 s each on 8 vCPUs (AMD EPYC, Intel Xeon).", "r²SCAN single point of a reference in our DFT code, 2 runs (1 to 4 atoms): 4 s each on 8 vCPUs (AMD EPYC).", "G₀W₀ of the host in our DFT code (10 atoms): 34 s on 16 vCPUs (Intel Xeon).", "G₀W₀ of a doped supercell in our DFT code (60 atoms): 133 s on 16 vCPUs (Intel Xeon)."]}